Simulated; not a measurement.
{"formula": "AsSeI", "space_group": "P2_1/c", "property": "effective masses", "method": {"name": "r²SCAN+rVV10 without spin–orbit coupling or phonons, as the bare bands' conductivity masses, averaged over each edge's carriers at 300 K", "program": "The DFT code and BoltzTraP2 26.3.1", "known_error": "In our tests against HSE06 with spin–orbit coupling, r²SCAN's mean masses were 8% off for the electrons of 12 semiconductors and 13% off for the holes of nine, which were mostly too light."}, "notes": ["A carrier's mass is the harmonic mean over directions.", "The distance to the next band is the least at one k-point, among the states within 0.1 eV of the edge.", "Spin–orbit coupling on its heavy atoms can change the masses markedly.", "Coordinates of k are in the reciprocal axes of the conventional cell.", "The remaining notes are on the crystal's structure and ground state.", "The gap in r²SCAN+rVV10 is typically 20 to 30% too narrow, by our tests."], "values": {"electron_mass_mₑ": 0.62, "electron_masses_by_direction_mₑ": {"along b": 0.37, "at 11° from the normal to the bc plane": 0.75, "at 11° from c": 1.3}, "electron_density_of_states_mass_mₑ": 0.88, "effective_density_of_conduction_states_at_300_K_per_cm3": 2.1e+19, "conduction_bottom_at": "zone-boundary point k = (0.5, 0, 0)", "distance_to_the_next_conduction_band_eV": 0.0, "hole_mass_mₑ": 2.1, "hole_masses_by_direction_mₑ": {"at 10° from the normal to the bc plane": 1.5, "along b": 1.6, "at 10° from c": 7.9}, "hole_density_of_states_mass_mₑ": 3.4, "effective_density_of_valence_states_at_300_K_per_cm3": 1.6e+20, "valence_top_at": "Γ", "distance_to_the_next_valence_band_eV": 0.15}, "structure": {"cell": {"a": 8.898, "b": 4.096, "c": 12.991, "beta": 130.44}, "sites": [["As", "4e", 0.2206, 0.1267, 0.3615], ["Se", "4e", 0.0882, 0.5453, 0.1852], ["I", "4e", 0.3588, -0.003, 0.0809]], "relaxed_in": "r²SCAN+rVV10", "starting_structure": "a measured one from the Crystallography Open Database"}, "ground_state": {"method": "r²SCAN+rVV10", "program": "dft", "energy_above_hull_meV_per_atom": 0, "magnetic_order": "none"}, "run_times": {"this_property": ["r²SCAN+rVV10 single point with band energies, 6 runs (12 atoms, 30 k-points): from 9 s (bands at 48 k-points) to 31 s (bands at 320 k-points) on 16 vCPUs (AMD EPYC), summing to 2.5 min.", "BoltzTraP2, band interpolation and Boltzmann transport (12 atoms, 7 bands, 784 irreducible k-points): 42 s on 4 vCPUs (AMD EPYC).", "Together these used 43 vCPU-minutes."]}}